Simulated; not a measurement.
{"subject": "Segregation of H as an interstitial to the (101) twin boundary of TiSi2 (C54)", "series": ["Guests as interstitials at the (101) twin boundary of TiSi2 (C54), in which the guest changes", "H as an interstitial at the grain boundaries of TiSi2 (C54), in which the boundary changes"], "method": "Plane-wave PAW r²SCAN, at a cutoff of 510 eV, with no spin–orbit coupling, zero-point energy or entropy. The periodic cell has 168 sites and one guest for every 0.80 nm² of the boundary, 9.6 Å from its images. Its size is fixed, and its second boundary, whose atoms are held, is 14.5 Å away. The learned potential PET-MAD proposed forms at the boundary from 66 starts. r²SCAN relaxed 15 of those forms, mostly the likeliest to be lowest. The perfect crystal, in a cell of 96 sites, was searched likewise. Throughout, the perfect crystal included, the guest is an added atom. It may prefer another sort of site, which isn't compared here. A guest beside a vacancy wasn't tried, and a large one may lie lower there. Relaxations ran to 0.015 eV/Å, looser than the program's default, on 6 k-points with a Gaussian smearing of 0.25 eV. Each energy is a single point on 24 k-points, at a smearing of 0.15 eV, with a search for lower electronic states, extrapolated to no smearing. In those the program solves a few k-points and interpolates to the rest, which isn't its default, and the search's trials take a coarser mesh. The other cells' meshes are about as dense. The other methods are such single points on r²SCAN's lowest structures, scaled to their own volume of TiSi2: PBEsol (480 eV, lengths × 0.996) and RPBE (480 eV, lengths × 1.0114). Neighbours are an element's atoms up to 1.25 times as far as its nearest. A segregation energy is a form's energy less that of the guest's lowest form in the perfect crystal, so a negative one means that the boundary binds it. Whether the guest would dissolve or precipitate isn't tested.", "known_errors": "In our tests on 6 cases in conducting compounds, twice the area moved the lowest segregation energy by 0.03 eV on average (3% of the mean size, and at most 0.05 eV), and the change in the work of separation by 0.02 eV on average (2% of the mean size, and at most 0.03 eV). Harder searches on other potentials found a form over 0.05 eV lower, in the bulk or at the boundary, in 1 of 20 random cases, and on the faces in 1 of 20. The wider cells were of NiAl, RuAl and TiN, the searches were in those, ZrN and TaN, and neither had a silicide or an antisite. An added guest in a conducting compound has many forms. ", "lab_check": "Too few measurements could be compared to pass or fail our segregation energies in conducting compounds. Against the only one, a loosely measured free energy in NiAl, r²SCAN bound the guest too strongly, by 438% of the measured size.", "clean_boundary": {"method": "r²SCAN", "crystal": "C54", "disorientation_deg": 58.59, "energy_J_m2": 0.306, "excess_volume_A": -0.12, "work_of_separation_J_m2": 3.55, "roomiest_hole_radius_A": 1.76, "roomiest_hole_radius_in_the_bulk_A": 1.74, "repeat_in_coincidence_cells": 1, "found_by": "A search of 928 trials on interatomic potentials, ranked by the learned PET-MAD, varied the grains' slide, the boundary's number of atoms and its repeat, at the crystal's composition. r²SCAN relaxed the lowest candidates, and this is the lowest of those that ended soundly, or the simplest that ties with it."}, "in_the_perfect_crystal": [{"form": "interstitial", "r²SCAN": {"nearest_site_of_the_clean_cell_A": 1.62, "guest_to_neighbours_A": {"Si": [1.79, 1.82], "Ti": [1.82, 1.85]}, "guest_Voronoi_volume_A3": 8.0, "largest_move_of_the_host_A": 0.18, "guest_Bader_charge_e": -0.68}}], "at_the_boundary": [{"form": "interstitial, 3.7 Å from the plane", "such_places_per_nm2": 9.95, "r²SCAN": {"nearest_site_of_the_clean_cell_A": 1.63, "guest_to_neighbours_A": {"Si": [1.79, 1.82], "Ti": [1.84, 1.85]}, "guest_Voronoi_volume_A3": 8.1, "largest_move_of_the_host_A": 0.17, "guest_Bader_charge_e": -0.67, "segregation_energy_eV": 0.1}}, {"form": "interstitial, 3.5 Å from the plane", "such_places_per_nm2": 9.95, "r²SCAN": {"nearest_site_of_the_clean_cell_A": 1.59, "guest_to_neighbours_A": {"Si": [1.76, 1.84], "Ti": [1.82, 1.85]}, "guest_Voronoi_volume_A3": 8.0, "largest_move_of_the_host_A": 0.19, "guest_Bader_charge_e": -0.68, "segregation_energy_eV": 0.11}}, {"form": "interstitial, 2.7 Å from the plane", "such_places_per_nm2": 9.95, "r²SCAN": {"nearest_site_of_the_clean_cell_A": 1.63, "guest_to_neighbours_A": {"Si": [1.79, 1.8], "Ti": [1.84, 1.86]}, "guest_Voronoi_volume_A3": 8.0, "largest_move_of_the_host_A": 0.17, "guest_Bader_charge_e": -0.68, "segregation_energy_eV": 0.12}}, {"form": "interstitial, 1.7 Å from the plane", "such_places_per_nm2": 9.95, "r²SCAN": {"nearest_site_of_the_clean_cell_A": 1.63, "guest_to_neighbours_A": {"Si": [1.79, 1.82], "Ti": [1.81, 1.85]}, "guest_Voronoi_volume_A3": 7.9, "largest_move_of_the_host_A": 0.18, "guest_Bader_charge_e": -0.68, "segregation_energy_eV": 0.15}}, {"form": "interstitial, 2.4 Å from the plane", "such_places_per_nm2": 9.95, "r²SCAN": {"nearest_site_of_the_clean_cell_A": 1.6, "guest_to_neighbours_A": {"Si": [1.76, 1.85], "Ti": [1.81, 1.85]}, "guest_Voronoi_volume_A3": 8.0, "largest_move_of_the_host_A": 0.17, "guest_Bader_charge_e": -0.67, "segregation_energy_eV": 0.16}}, {"form": "interstitial, 1.2 Å from the plane", "such_places_per_nm2": 9.95, "r²SCAN": {"nearest_site_of_the_clean_cell_A": 1.61, "guest_to_neighbours_A": {"Si": [1.77, 1.9], "Ti": [1.83, 1.86]}, "guest_Voronoi_volume_A3": 7.9, "largest_move_of_the_host_A": 0.19, "guest_Bader_charge_e": -0.68, "segregation_energy_eV": 0.19}}], "lowest_form": {"segregation_energy_eV": {"r²SCAN": 0.1, "PBEsol": 0.1, "RPBE": 0.08}, "agreement": "The methods agree on the sign. In r²SCAN, PBEsol and RPBE the guest prefers the bulk. They span 0.02 eV, or 20% of the largest."}, "cohesion": {"method": "The cell is parted at the weakest cut that was found for the clean boundary (others may be as weak) by 13 Å of vacuum, with a dipole correction, and relaxed. The change in the work of separation is the guest's energy on the faces less that in its lowest form at the boundary (Rice and Wang's measure), so a positive one strengthens it and a negative one embrittles it. This is ideal brittle parting, with no plasticity, and it matters only as far as the guest gathers there. r²SCAN relaxed 8 of the potential's forms on the faces.", "lab_check": "Too few measurements could be compared to pass or fail our changes to cohesion in conducting compounds. r²SCAN had the right sign for 0 of 2 guests that mechanical tests find to strengthen NiAl's boundaries, or for 2 of 2 with the guest left where the cut finds it. No other compound was checked.", "doubts": ["Some of these results are doubtful; see the notes after them."], "with_the_guest_in_its_lowest_form_on_or_just_under_either_face": {"form": "added, 1.2 Å beyond the outermost plane of a face that ends in Si and Ti", "r²SCAN": {"guest_to_neighbours_A": {"Ti": [1.84, 1.87], "Si": [2.44, 2.61]}, "largest_move_of_the_host_A": 0.65, "guest_Bader_charge_e": -0.55, "change_in_work_function_eV": 0.04, "segregation_energy_eV": -0.97}, "change_in_work_of_separation_eV_per_guest": {"r²SCAN": -1.07, "PBEsol": -0.96, "RPBE": -1.03}, "at_this_coverage": {"r²SCAN": {"J_m2": -0.21, "percent_of_the_clean_work": -6.0}}, "agreement": "The methods agree on the sign. In r²SCAN, PBEsol and RPBE it lowers the work of separation of the boundary. They span 0.11 eV, or 10% of the largest."}, "with_the_guest_left_where_that_cut_finds_it": "That cut misses the guest, which stays 1.7 Å under a face.", "notes_on_the_results": {"doubts": ["The host's moves on the faces count from a stored cell, which moves by up to 0.6 Å with no guest.", "In r²SCAN, on the faces, the cell without the guest is magnetic, which may be an artefact."]}}, "structure": {"about": "The lowest form at the boundary, relaxed in r²SCAN, in Å, from the guest outwards. The boundary is normal to z.", "cell": [[8.228, 4.885, 0.0], [-8.228, 4.885, 0.0], [0.0, 0.0, 28.94]], "atoms": "H 0.00 0.00 0.00; Si -1.43 -1.01 -0.38; Si 0.88 1.52 -0.48; Ti -0.56 0.28 1.73; Ti 1.53 -0.97 -0.40; Si -1.91 1.52 -0.38; Si 0.19 0.19 -2.51; Si 0.20 -2.16 1.72; Si 2.27 0.29 1.68; Si 0.21 2.73 1.68; Ti -0.54 -2.24 -2.45; Si 0.79 -3.41 -0.40; Ti -2.59 0.20 -2.44; Ti -0.54 2.64 -2.45; Si -3.35 0.31 1.70; Ti -2.58 -2.14 1.74; Si 2.86 0.19 -2.49; Ti 3.57 1.46 -0.40; Si -1.86 -3.44 -0.36; Si 2.85 -2.16 1.67; Si 0.89 -0.87 3.75; Si 2.24 -2.25 -2.48; Si -3.98 -0.98 -0.40; Si -1.26 3.92 -0.37; Ti -2.58 2.74 1.75; Ti 1.52 3.93 -0.40; Si -1.97 -0.67 3.74; Si 2.26 2.64 -2.49; Si 2.85 2.74 1.67; Si -1.16 1.77 3.73; Ti 1.53 1.57 3.73; Si 4.31 -0.98 -0.40; Si -3.32 -2.25 -2.47; Si 0.81 -1.09 -4.56; Ti -4.67 1.47 -0.40; Si -1.26 1.37 -4.54; Si -3.32 2.64 -2.47; Ti 1.52 1.35 -4.57; Si -1.18 -3.12 3.73; Si -1.87 -1.07 -4.54; Si 4.90 0.30 1.70; Ti 1.53 -3.31 3.74; Ti 3.56 -0.87 3.74; Si 0.18 -4.69 -2.47; Si 0.89 4.01 3.73; Si -4.03 1.57 3.74; Ti -0.55 0.30 5.73; Si 4.20 1.58 3.74; Si -1.26 -3.51 -4.53; Ti 3.58 -1.09 -4.57; Si -5.38 0.19 -2.48; Ti 1.52 -3.53 -4.56; Si 0.80 3.80 -4.54; Ti -4.67 -0.87 3.74; Ti 5.63 0.20 -2.45; Si -3.93 1.35 -4.54; Si 0.20 -2.14 5.78; Si -5.98 0.29 1.67; Si 2.25 0.30 5.81; Si 0.20 2.75 5.78; Si 4.30 1.35 -4.55; Ti -4.65 -1.09 -4.56; Ti -0.54 0.09 -6.61; Ti -2.59 -2.14 5.73; Si -3.34 0.30 5.78; Si 2.84 -2.15 5.81; Ti -2.59 2.74 5.72; Si 2.25 0.06 -6.65; Si 2.84 2.74 5.81; Si 0.18 -2.35 -6.62; Si 0.19 2.53 -6.61; Si 6.27 -0.68 3.74; Si -3.32 0.09 -6.61; Ti -2.59 -2.35 -6.61; Ti -2.59 2.53 -6.61; Si 4.89 0.30 5.78; Si 2.84 -2.38 -6.64; Si 2.84 2.51 -6.64; Ti 7.68 0.29 1.75; Si 6.36 -1.07 -4.54; Si -1.27 -0.96 7.84; Si 0.79 1.46 7.87; Ti 1.52 -0.98 7.87; Si -1.87 1.49 7.84; Si 4.91 0.09 -6.61; Si -5.98 0.29 5.81; Si 0.80 -3.43 7.87; Si -1.87 -3.40 7.84; Ti 3.57 1.46 7.87; Si 0.78 1.24 -8.70; Si -1.27 -1.19 -8.67; Si -3.93 -0.98 7.87; Si -1.27 3.93 7.83; Ti 1.52 3.90 7.87; Si -5.98 0.06 -6.64; Si -1.86 1.26 -8.67; Ti 1.53 -1.20 -8.76; Si 4.30 -0.98 7.87; Ti -4.66 1.46 7.87; Si 0.78 -3.64 -8.70; Si -1.27 3.70 -8.67; Ti 3.57 1.25 -8.76; Ti 7.68 0.30 5.72; Si -1.86 -3.63 -8.67; Si -3.91 -1.20 -8.70; Ti 1.53 3.69 -8.76; Si 4.31 -1.20 -8.70; Si 0.18 0.20 9.94; Ti -4.66 1.25 -8.76; Ti 7.69 0.09 -6.61; Ti -0.54 -2.25 9.91; Ti -2.60 0.20 9.92; Ti -0.54 2.64 9.91; Si 2.85 0.18 9.94; Si 2.24 -2.26 9.94; Si 2.24 2.62 9.94; Si -3.31 -2.25 9.94; Si 0.08 -0.02 -10.74; Si -3.31 2.64 9.94; Si 0.18 -4.69 9.94; Ti -0.56 2.42 -10.74; Ti -0.56 -2.47 -10.74; Ti -2.58 -0.02 -10.74; Si 2.95 -0.23 -10.74; Si 2.15 2.21 -10.74; Si 2.15 -2.67 -10.74; Si -5.38 0.18 9.94; Ti 5.63 0.20 9.91; Si -3.21 2.42 -10.74; Si -3.21 -2.46 -10.74; Si -5.28 -0.23 -10.74; Si 0.80 -1.09 12.01; Ti 5.65 -0.02 -10.74; Si -1.26 1.37 12.00; Si -1.87 -1.07 12.00; Ti 1.52 1.35 12.03; Si -1.26 -3.51 12.00; Ti 3.58 -1.09 12.03; Si 0.80 3.80 12.01; Ti 1.52 -3.53 12.03; Si -3.94 1.35 12.01; Si 4.29 1.35 12.01; Si 0.78 1.24 -12.78; Ti 1.53 -1.20 -12.72; Si -1.27 -1.19 -12.81; Ti -4.65 -1.09 12.03; Si -1.87 1.26 -12.81; Ti 3.57 1.25 -12.72; Si 0.78 -3.64 -12.78; Ti 1.53 3.69 -12.72; Si -1.27 3.70 -12.81; Si -3.91 -1.20 -12.78; Si -1.87 -3.63 -12.81; Si -8.15 -0.02 -10.74; Si 4.31 -1.20 -12.78; Ti -4.66 1.25 -12.72; Si 6.36 -1.07 12.00; Ti -0.54 0.09 14.07; Si 0.18 -2.35 14.07; Si 2.25 0.06 14.11; Si 0.18 2.53 14.07; Si -3.32 0.09 14.07; Ti -2.59 -2.35 14.07; Ti -2.59 2.53 14.07; Si 2.84 -2.38 14.11; Si 2.84 2.50 14.11; Si 4.91 0.09 14.07; Si -5.98 0.06 14.11; Ti 7.69 0.09 14.07"}, "run_times": ["relaxations with the learned potential PET-MAD, which propose the guest's sites, 3 runs (96 to 168 atoms): 225 to 539 s each on 16 vCPUs (AMD EPYC).", "r²SCAN relaxation, 22 runs (96 to 169 atoms): 71 to 1,163 s each on 8 vCPUs (AMD EPYC, Intel Xeon).", "r²SCAN single point, with a search for lower electronic states, in the DFT code, 2 runs (96 to 97 atoms): 318 to 368 s each on 8 vCPUs (AMD EPYC).", "PBEsol stresses of the perfect crystal, for its lattice, in the DFT code (6 atoms): 76 s on 16 vCPUs (AMD EPYC).", "PBEsol single point, with a search for lower electronic states, in the DFT code, 2 runs (96 to 97 atoms): 182 to 226 s each on 8 vCPUs (AMD EPYC).", "RPBE stresses of the perfect crystal, for its lattice, in the DFT code (6 atoms): 59 s on 16 vCPUs (AMD EPYC).", "RPBE single point, with a search for lower electronic states, in the DFT code, 2 runs (96 to 97 atoms): 148 to 230 s each on 8 vCPUs (AMD EPYC).", "r²SCAN single point, with a search for lower electronic states, in the DFT code (168 atoms): 831 s on 16 vCPUs (AMD EPYC).", "r²SCAN single point, with a search for lower electronic states, in the DFT code, 10 runs (168 to 169 atoms): 34 to 114 s each on one H200.", "PBEsol single point, with a search for lower electronic states, in the DFT code, 5 runs (168 to 169 atoms): 24 to 42 s each on one H200.", "RPBE single point, with a search for lower electronic states, in the DFT code, 5 runs (168 to 169 atoms): 20 to 40 s each on one H200.", "r²SCAN relaxation, 17 runs (168 to 169 atoms): 33 to 61 s each on one H200."]}